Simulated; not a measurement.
{"formula": "Sc2(CO3)3", "space_group": "I2_13", "property": "Seebeck coefficient against doping and temperature", "of": {"carriers": "electrons"}, "method": {"name": "Boltzmann equation at a constant relaxation time, on r²SCAN's bands with spin–orbit coupling", "program": "The DFT code and BoltzTraP2 26.3.1", "known_error": "In our only tests with gaps over 1 eV in r²SCAN, on three oxides and TiCoSb, whose gaps reach 2.2 eV, it fell short of all 14 measured coefficients, typically by a third."}, "notes": ["BoltzTraP2 interpolated the bands from 19 k-points that symmetry leaves distinct, and misses further points near the edges by about 4 meV.", "Each mass is that of one parabolic band with as many electrons and the same conductivity or Seebeck coefficient.", "While one sign of carrier conducts, the coefficient depends on how the relaxation time changes with energy, and not on its length. The second set of values has scattering in proportion to the density of states, which in doped crystals missed measurements by more, nearly always falling short, and sometimes had the wrong sign.", "Doping only moves the Fermi level in the static crystal's bands, which is crude at 10²¹ per cm³. Phonon drag and polarons are left out, and whether the crystal can be so doped or so heated isn't calculated.", "The remaining notes are on the crystal's structure and ground state.", "The gap in r²SCAN is typically 20 to 30% too narrow, by our tests."], "caution": "Some of these results are doubtful; see the notes after them.", "structure": {"cell": {"a": 8.806}, "sites": [["Sc", "8a", 0.0421, 0.0421, 0.0421], ["C", "12b", 0.3556, 0, 0.25], ["O", "12b", 0.498, 0, 0.25], ["O", "24c", 0.0173, 0.1249, 0.2824]], "relaxed_in": "r²SCAN", "starting_structure": "a guess, made by putting other elements into another crystal's structure, and relaxing or resizing it with learned potentials"}, "values": {"net_doping_per_cm3": [1e+18, 1e+19, 1e+20, 1e+21], "seebeck_coefficient_microvolt_per_K": {"300 K": [-811, -613, -414, -219], "600 K": [-869, -671, -472, -274], "900 K": [-897, -698, -500, -301]}, "seebeck_coefficient_with_scattering_by_density_of_states_microvolt_per_K": {"300 K": [-774, -575, -378, -189], "600 K": [-870, -672, -474, -279], "900 K": [-914, -715, -517, -320]}, "conductivity_over_relaxation_time_1e18_per_ohm_m_s": {"300 K": [0.0019, 0.018, 0.18, 1.7], "600 K": [0.0011, 0.011, 0.11, 1.1], "900 K": [0.00085, 0.0085, 0.085, 0.82]}, "fermi_level_above_the_conduction_band_bottom_eV": {"300 K": [-0.2, -0.14, -0.08, -0.02], "600 K": [-0.44, -0.33, -0.21, -0.08], "900 K": [-0.7, -0.52, -0.34, -0.16]}, "conductivity_mass_in_electron_masses": {"300 K": [15, 15, 15, 17], "600 K": [25, 25, 25, 26], "900 K": [33, 33, 33, 34]}, "seebeck_mass_in_electron_masses": {"300 K": [12, 12, 12, 11], "600 K": [9.2, 9.2, 9.1, 8.9], "900 K": [7.6, 7.6, 7.6, 7.4]}, "highest_power_factor_over_relaxation_time_1e10_W_per_m_K2_s": {"300 K": 8.0, "600 K": 8.0, "900 K": 7.5}, "doping_at_that_power_factor_per_cm3": {"300 K": 1e+21, "600 K": 1e+21, "900 K": 1e+21}, "seebeck_coefficient_at_that_power_factor_microvolt_per_K": {"300 K": -219, "600 K": -274, "900 K": -301}, "gap_of_these_bands_eV": 5.17}, "ground_state": {"method": "r²SCAN", "program": "dft", "energy_above_hull_meV_per_atom": 0, "magnetic_order": "none"}, "notes_on_the_results": {"notes": ["The electrons are so heavy that they may hop rather than move in bands, which the calculation assumes.", "The bands have a gap of 5.17 eV, against a gap of 5.17 eV without spin–orbit coupling.", "Within 0.3 eV of their bottom, the conduction bands have minima at Γ (one valley, shared by 3 bands), at P (2 valleys, shared by 2 bands, 0.06 eV higher), at H (one valley, 0.09 eV higher), at a point near k = (0.27, 0.25, 0.25) (one valley, 0.20 eV higher) and further off at other points. Here k is in the reciprocal axes of the conventional cell. Valleys with a barrier of under 15 meV between them count as one.", "The highest power factor is sought among the dopings of 10¹⁷ to 10²¹ per cm³ that give the coefficient the carriers' own sign, and leave the Fermi level within 0.5 eV of the gap. At 300, 600 and 900 K it is still rising at one of those limits."]}, "run_times": {"this_property": ["r²SCAN+SOC single point with band energies, 2 runs (28 atoms, 3×3×3 k-mesh): 32 s (bands at 11 k-points) and 67 s (bands at 40 k-points) on 16 vCPUs (Intel Xeon).", "BoltzTraP2, band interpolation and Boltzmann transport (28 atoms, 64 bands, 19 irreducible k-points): 9 s on 4 vCPUs (AMD EPYC).", "BoltzTraP2, band interpolation and search for valleys (28 atoms, 64 bands, 19 irreducible k-points): 3 s on 4 vCPUs (AMD EPYC).", "Together these used 27 vCPU-minutes."]}}